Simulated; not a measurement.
{"title": "A matched pair for the selective deposition of Al: AlH₃(NMe₃), with no inhibitor, on TiN(100) and on Si₃N₄", "precursor": "AlH₃(NMe₃) [trihydrido(trimethylamine)aluminium]", "co-reactant": "H₂ [hydrogen]", "series": ["Selective deposition: each precursor, with no inhibitor, on two surfaces. The first is bare TiN(100), and the second is amorphous Si₃N₄ with 4.3 NH₂ and 4.3 NH per nm²"], "method": "Plane-wave PAW DFT, on periodic slabs. Learned potentials quenched any glass and proposed the poses and paths, and r²SCAN+rVV10 refined the lowest, so it gives the structures, bond lengths and charges. The other functionals' energies are single points on those structures, with hybrids only where the slab has a gap. A lower pose or path may exist, and only a few sorts of first reaction were searched.", "known_errors": "Such calculations failed our test of whether they predict a measured selectivity. A kinetic rule, which we fixed beforehand, turned their energies into a call of growth on one surface, on the other, or with no selectivity. It was right for 22 of 50 published cases (44%), where always saying “no selectivity” is right for 25. Of the 25 selective cases it got 6 and had 3 backwards, and it called 9 of the other 25 selective. Where all the functionals agreed it was right for 19 of 38. On 24 further cases it got 11, as does that same guess. This tests the slabs, the energies and that rule together, and says nothing of any one energy's accuracy. The simpler comparisons of rates that are given here weren't tested themselves, and neither they nor the methods' agreement should be read as a forecast of whether or where a film grows. Each surface is one small, ideal patch, which is taken to stay as it is. A rate is that of the most reactive site that was found, however scarce, so a face with few such sites can seem as reactive as one with many. Steps, grain boundaries, dirt, later reactions, the precursor's decomposition in the gas and the growth of nuclei are left out, so a ratio of first steps' rates isn't a film's selectivity. This method's transition states missed our check against measurements: r²SCAN+rVV10 put 18 of 19, mostly of small molecules on silicon and metals, lower against the gas than experiments do, and was off by 0.38 eV on average (76% of their mean size, or 3.7 decades in a rate at 250 °C), and rev-vdW-DF2 by 0.30 eV (59%). A second check judged r²SCAN+rVV10's mean errors by pass marks that we fixed beforehand. Its measurements are mostly of small molecules, and its desorptions mostly of weakly bound ones, near 200 K. The 55 free-energy barriers to desorption from metals were 22% off, mostly too high, which passes, but is no better than guessing one value for all (rev-vdW-DF2 was 30% off, mostly too low, and misses). Without Au and Ag r²SCAN+rVV10's error is 32%, which would miss. The 31 on bare oxides and graphite were 18% off, which passes (rev-vdW-DF2 was 29% off, and misses). The 20 prefactors of desorption were 1.5 decades off, mostly too high, which only just passes, but is no better than guessing one value for all. The 16 free-energy barriers to a first reaction on metals were 26% off, mostly too low, which misses (rev-vdW-DF2 was 26% off, mostly too low, and misses). The 14 free-energy barriers to a layer's decomposition on metals were 51% off, mostly too high, which misses, and is no better than guessing one value for all (rev-vdW-DF2 was 50% off, and misses). The worst was four times too high, in a perfect layer that left its fragments no free site, and 3 more layers gave no value. The 10 chances that a precursor reacts at a collision were 4.2 decades off, too high in 8, which misses, and is no better than guessing one value for all (rev-vdW-DF2 was 4.0 decades off, too high in 8, and misses). About half of those references are our estimates from the dose that saturates a face, whereas the calculation is for its best site. The 12 chances that H₂ or CH₄ reacts at a collision with a metal were 1.6 decades off, too high in 12, which passes (rev-vdW-DF2 was 1.0 decades off, too high in 10, and passes). The 43 full layers' densities were 27% off, which misses. On metals the outcome was right for 42 of 43 molecules that react on heating, and 18 of 27 that leave whole, which misses. Another 5 of its slowest cases hadn't ended. No rate was checked for a precursor of Mo, Ru or Hf, on a native oxide, or for any precursor on a layer. The Si₃N₄ slab isn't in its lowest form. The values here count from the slab as it was prepared, unless they say otherwise.", "definitions": "Energies are electronic ones, in eV, with no zero-point term. A binding energy, a top and a reaction energy count from the surface and the molecule apart, and are negative where they lie lower. A reaction's top is its highest saddle, or what stands in for one, and its products may lie higher still. Its barrier is that top above the whole molecule's bound state, as it's given. No barrier was searched between that state and the gas or a path's start, so the desorption barrier is taken as the binding's size. A reaction's values are those of the site where its path was followed, and its product may lie lower at another. A table of the fastest reaction's rates takes each method's own fastest at each temperature. A star marks what is bound to the surface, and ·H a molecule or ligand that has taken up a hydrogen.", "rates": {"about": "Rates are by transition-state theory, from each named method's energies on r²SCAN+rVV10's structures, with a value for each temperature. The spread is the range of the methods' logarithms. rev-vdW-DF2 and optB88-vdW are close kin, so their agreement shows little. Gases are ideal, with their translation, rigid rotation, symmetry number and spin. Calculated vibrations are r²SCAN+rVV10's harmonic ones, of the whole molecule and of the surface's light atoms that it engages. A small imaginary one counts as real, and any under 50 cm⁻¹ is raised to that. Estimated vibrations come from a rule of ours, which turns a gas's rigid motions into soft vibrations and is fitted to calculated ones, so their prefactors are only typical ones. On 919 calculated states, most of them outside that fit, it misses the free energy's thermal part by 12% on average (about 13-fold in a rate at 280 °C), and by far more with bulky ligands, so it's shifted to match a like calculated state where there is one. Every site is taken to cover 0.2 nm², to match the calculated one, to ignore its neighbours and to trap each molecule that strikes it while it's empty. Desorption follows from that by detailed balance. “At once” marks a constant over kT/h, about 10¹³ s⁻¹, where this theory fails and no spread is given. A reaction's rate is how fast an unreacted site is converted for good, if that were its only reaction. A product can fall back until its by-product leaves, or until a further step uses it up, which is assumed to take a second. Only the time that a site spends unreacted is counted, so a rate can exceed that step's. An H atom that splits off an arriving molecule on a metal is assumed not to return. The rate includes the wait for a molecule, so it can't exceed the collisions, and methods that all reach that limit may still differ on the barrier. Tunnelling, other conformers and a weakly bound molecule's free gliding are left out, so the spread isn't the whole error. These are single steps on an ideal face, and not rates of growth.", "celsius": [150, 250, 350], "pressures_Pa": {"precursor": 10, "co-reactant": 100}}, "surfaces": {"TiN(100)": {"is": "bare TiN(100)", "work_function_eV": {"r²SCAN+rVV10": 2.79}}, "Si₃N₄": {"is": "amorphous Si₃N₄ with 4.3 NH₂ and 4.3 NH per nm²", "note": "This is one patch of 1.2 nm² of one glass, whose sites differ from each other and from other patches'. Its top has tetrahedra that share an edge, which may be unusually reactive.", "slab's_band_edges_from_the_vacuum_eV": {"r²SCAN+rVV10": {"highest_filled": -4.53, "lowest_empty": -0.76}, "HSE06-D3(BJ)": {"highest_filled": -5.15, "lowest_empty": -0.75}}}}, "precursor_on_the_clean_surfaces": {"TiN(100)": {"cell": "1.16 nm², 104 atoms before the gas, 3×3 k-points and 510 eV", "doubts": ["Some of these results are doubtful; see the notes after them."], "whole_molecule": {"held_by": "1 bond between its Al and the face's N and 2 bonds between its H and the face's Ti", "shortest_distances_Å": {"its Al to the face's N": 1.99, "its H to the face's Ti": 1.93}, "its_most_stretched_bond": "Al–N, by 5%", "bader_charge_of_the_bound_molecule_e": 0.13, "binding_energy_eV": {"r²SCAN+rVV10": -2.12, "rev-vdW-DF2": -1.87, "optB88-vdW": -1.94, "spread": "0.25 eV (12%)"}, "vibrations": "calculated", "desorption": {"log10_prefactor_per_second_at_250_C": 17.8, "log10_rate_constant_per_second": {"r²SCAN+rVV10": [-6.0, -1.4, 1.7], "rev-vdW-DF2": [-2.9, 1.1, 3.7], "optB88-vdW": [-3.8, 0.3, 3.1], "spread": [3.1, 2.5, 2.0]}}}, "fastest_reaction_by_r²SCAN+rVV10_at_250_C": {"equation": "AlH₃(NMe₃) → AlH₃* + NMe₃*, and then C₃H₉N leaves to the gas", "doubts": ["Some of these results are doubtful; see the notes after them."], "sort": "scission of its Al–NMe₃ bond", "lengths_at_its_top_Å": {"Al–N, parting": 3.69}, "barrier_eV": {"r²SCAN+rVV10": 0.63, "rev-vdW-DF2": 0.57, "optB88-vdW": 0.53, "spread": "0.10 eV (16%)"}, "top_eV": {"r²SCAN+rVV10": -1.49, "rev-vdW-DF2": -1.3, "optB88-vdW": -1.41, "spread": "0.19 eV (13%)"}, "reaction_energy_with_the_by_product_in_the_gas_eV": {"r²SCAN+rVV10": -1.14, "rev-vdW-DF2": -0.99, "optB88-vdW": -1.0, "spread": "0.15 eV (13%)"}, "desorption_barrier_of_the_by_product_eV": {"r²SCAN+rVV10": 1.22, "rev-vdW-DF2": 1.06, "optB88-vdW": 1.19, "spread": "0.16 eV (13%)"}, "vibrations": "calculated", "log10_prefactor_per_second_at_250_C": 13.9, "notes_on_the_results": {"doubts": ["Another proposed path, which might be lower, came to nothing in DFT.", "Its saddle is very loose, or another motion's.", "Its by-product was taken away and the rest relaxed. A short scan of any bond that held it met nothing harder than the reaction itself, but no saddle was searched for, so the rate is an upper limit."]}}, "log10_rate_of_the_fastest_reaction_per_site_per_second": {"r²SCAN+rVV10": [4.4, 4.4, 4.3], "rev-vdW-DF2": [4.4, 4.4, 4.3], "optB88-vdW": [4.4, 4.4, 4.3], "spread": [0.0, 0.0, 0.0]}, "other_reactions": [{"equation": "AlH₃(NMe₃) → AlH₂(NMe₃)* + H*", "r²SCAN+rVV10": {"top_eV": -0.66, "reaction_energy_eV": -1.22}, "notes_on_the_results": {"doubts": ["At 250 °C its product mostly falls back."]}}], "notes_on_the_results": {"doubts": ["The program warned of the electronic state or energy of the bound molecule (density in vacuum)."]}}, "Si₃N₄": {"cell": "1.16 nm², 105 atoms before the gas, 1×1 k-points and 510 eV", "whole_molecule": {"held_by": "1 bond between its Al and the face's N", "shortest_distances_Å": {"its Al to the face's N": 2.13}, "its_most_stretched_bond": "Al–N, by 9%", "bader_charge_of_the_bound_molecule_e": 0.04, "binding_energy_eV": {"r²SCAN+rVV10": -1.09, "rev-vdW-DF2": -1.0, "optB88-vdW": -1.15, "HSE06-D3(BJ)": -1.21, "ωB97M-V": -1.16, "spread": "0.21 eV (19%)"}, "vibrations": "calculated", "desorption": {"log10_prefactor_per_second_at_250_C": 17.5, "log10_rate_constant_per_second": {"r²SCAN+rVV10": [5.8, 8.1, 9.6], "rev-vdW-DF2": [6.9, 9.0, 10.3], "optB88-vdW": [5.2, 7.6, 9.2], "HSE06-D3(BJ)": [4.4, 7.0, 8.6], "ωB97M-V": [5.0, 7.4, 9.1], "spread": [2.5, 2.0, 1.7]}}}, "fastest_reaction_by_r²SCAN+rVV10_at_250_C": {"equation": "AlH₃(NMe₃) → AlH₃* + NMe₃", "doubts": ["Some of these results are doubtful; see the notes after them."], "sort": "loss of its NMe₃ to the gas", "lengths_at_its_top_Å": {"Al–N, parting": 3.23, "Al–N, forming": 2.01}, "barrier_eV": {"r²SCAN+rVV10": 0.44, "rev-vdW-DF2": 0.39, "optB88-vdW": 0.38, "HSE06-D3(BJ)": 0.37, "ωB97M-V": 0.44, "spread": "0.07 eV (16%)"}, "top_eV": {"r²SCAN+rVV10": -0.66, "rev-vdW-DF2": -0.61, "optB88-vdW": -0.77, "HSE06-D3(BJ)": -0.84, "ωB97M-V": -0.71, "spread": "0.23 eV (35%)"}, "reaction_energy_with_the_by_product_in_the_gas_eV": {"r²SCAN+rVV10": -0.3, "rev-vdW-DF2": -0.31, "optB88-vdW": -0.34, "HSE06-D3(BJ)": -0.47, "ωB97M-V": -0.31, "spread": "0.17 eV (57%)"}, "desorption_barrier_of_the_by_product_eV": {"r²SCAN+rVV10": 0.58, "rev-vdW-DF2": 0.52, "optB88-vdW": 0.68, "HSE06-D3(BJ)": 0.58, "ωB97M-V": 0.65, "spread": "0.16 eV (28%)"}, "vibrations": "calculated", "log10_prefactor_per_second_at_250_C": 13.8, "notes_on_the_results": {"doubts": ["Its saddle is very loose, or another motion's."]}}, "log10_rate_of_the_fastest_reaction_per_site_per_second": {"r²SCAN+rVV10": [4.4, 4.4, 4.3], "rev-vdW-DF2": [4.4, 4.4, 4.2], "optB88-vdW": [4.4, 4.4, 4.3], "HSE06-D3(BJ)": [4.4, 4.4, 4.3], "ωB97M-V": [4.4, 4.4, 4.3], "spread": [0.0, 0.0, 0.1]}, "other_reactions": [{"equation": "N–H* + AlH₃(NMe₃) → N–AlH₂(NMe₃)* + H₂", "r²SCAN+rVV10": {"top_eV": 0.08, "reaction_energy_with_the_by_product_in_the_gas_eV": -1.16, "the_same_with_the_product_settled_to_a_lower_form_which_the_rates_do_not_use_eV": -1.28}}]}}, "co_reactant_on_the_clean_surface": {"TiN(100)": {"cell": "1.16 nm², 104 atoms before the gas, 3×3 k-points and 510 eV", "whole_molecule": {"held_by": "no bond or hydrogen bond, going by distances", "shortest_distances_Å": {"its H to the face's Ti": 2.24}, "bader_charge_of_the_bound_molecule_e": -0.02, "binding_energy_eV": {"r²SCAN+rVV10": -0.18, "rev-vdW-DF2": -0.12, "optB88-vdW": -0.13, "spread": "0.06 eV (33%)"}, "vibrations": "calculated", "desorption": {"log10_rate_constant_per_second": {"r²SCAN+rVV10": ["at once", "at once", "at once"], "rev-vdW-DF2": ["at once", "at once", "at once"], "optB88-vdW": ["at once", "at once", "at once"]}}}, "fastest_reaction_by_r²SCAN+rVV10_at_250_C": {"equation": "H₂ → H* + H*, on the face's metal atoms", "doubts": ["Some of these results are doubtful; see the notes after them."], "sort": "scission of its H–H bond on the face's metal atoms", "lengths_at_its_top_Å": {"H–H, parting": 1.4}, "bader_charge_of_the_gas's_atoms_at_its_end_e": -1.01, "barrier_eV": {"r²SCAN+rVV10": 1.18, "rev-vdW-DF2": 1.27, "optB88-vdW": 1.26, "spread": "0.09 eV (8%)"}, "top_eV": {"r²SCAN+rVV10": 1.01, "rev-vdW-DF2": 1.16, "optB88-vdW": 1.13, "spread": "0.15 eV (15%)"}, "reaction_energy_eV": {"r²SCAN+rVV10": 0.34, "rev-vdW-DF2": 0.64, "optB88-vdW": 0.52, "spread": "0.30 eV (88%)"}, "vibrations": "calculated", "log10_prefactor_per_second_at_250_C": 12.2, "notes_on_the_results": {"doubts": ["By r²SCAN+rVV10 at 250 °C its H could return within a second, so its rate holds only if that H is carried off."]}}, "log10_rate_of_the_fastest_reaction_per_site_per_second": {"r²SCAN+rVV10": [-7.3, -5.1, -3.6], "rev-vdW-DF2": [-9.1, -6.6, -4.8], "optB88-vdW": [-8.8, -6.3, -4.6], "spread": [1.8, 1.5, 1.2]}, "other_reactions": [{"equation": "H₂ → H* + H*, with one H going to the face's N", "r²SCAN+rVV10": {"top_eV": 0.68, "reaction_energy_eV": 0.59}, "notes_on_the_results": {"doubts": ["At 250 °C its product mostly falls back."]}}]}}, "comparison": {"about": "These are calculated steps on ideal slabs, and no forecast of whether or where a film grows, even where the methods agree. A rule that we built on such steps called 22 of 50 published cases of selective deposition rightly (44%), where always saying “no selectivity” gets 25. What follows comes from the same states as the rates above. The precursor's uptake is how often an empty site gains it for at least a second. Where the bound molecule stays that long, every collision is assumed to count, less any that a calculated saddle before that state turns back. Otherwise it's the collisions times the chance of its likeliest reaction that leaves its central atom there. It has a range where a product can fall back or carry that atom off, or where the whole molecule, if it ignored its neighbours, would fill most sites but leaves within a second, as the further step that uses that state up takes a second or no time. Where r²SCAN+rVV10 has a by-product leave within that second, its calculated exit is the further step, and gives no range.", "log10_of_the_precursor's_uptake_on_TiN(100)_over_that_on_Si₃N₄": {"r²SCAN+rVV10": [0.0, 0.0, 0.1], "rev-vdW-DF2": [0.0, 0.0, 0.1], "optB88-vdW": [0.0, 0.0, 0.0], "spread": [0.0, 0.0, 0.1]}, "at_250_C": "By r²SCAN+rVV10, on TiN(100) the precursor binds by 2.1 eV and stays, and is assumed to be taken up at every collision, which is an upper limit, as any barrier on its way in is left out. On Si₃N₄ the precursor is taken up by reacting (AlH₃(NMe₃) → AlH₃* + NMe₃), at about 10^4 s⁻¹. Its calculated uptake is within tenfold on the two by all 3 methods. It's over 1 s⁻¹ on both by all 3 methods."}, "run_times": {"about": "Measured hours of all the calculations that this pair draws on, most of which other records share. A card is a GPU.", "programs": ["dft", "dft", "PET-MAD-S 1.6.0", "simple-dftd3 1.7"], "r²SCAN+rVV10": {"core_hours": 617.8}, "rev-vdW-DF2": {"core_hours": 51.91}, "optB88-vdW": {"core_hours": 63.97}, "HSE06-D3(BJ)": {"core_hours": 10.92}, "ωB97M-V": {"core_hours": 22.28, "card_hours": 0.01}, "searches, and other runs": {"core_hours": 212.44, "card_hours": 0.07}}}